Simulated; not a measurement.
{"material": "NiSb₂ on diamond(111)", "family": "contacts to diamond", "design": {"semiconductor": "diamond", "face": "(111)", "contact": "NiSb2", "termination": null}, "name": "NiSb₂ on diamond(111)", "semiconductor": "diamond", "semiconductor_face": "(111)", "contact": "NiSb2", "contact_structure": "relaxed from COD 9012553", "contact_space_group": "Pnnm", "spin": "none, so any magnetic order is left out", "terminating_element": null, "segregated_element": null, "method": "Periodic cells of alternating semiconductor and contact, each with two interfaces and its own orientation of the contact, which takes the strain. The learned potential PET-MAD chose each cell's endings and arrangement. Our DFT code then relaxed all but the semiconductor's middle in r²SCAN (PAW, 480 eV). A barrier joins r²SCAN's Fermi level to the bulk's HSE06 band edges through the electrostatic potential in that middle, with spin–orbit coupling in the valence edge. It and the interface energy are means of the cell's two interfaces. The interface energy is against the bulk semiconductor and the strained contact, whose strain energy is the learned potential's, at the chemical potentials given, which are in the middle of any range that is left free, and against the pure element for any added atoms. That with no reservoir has each cell at the potentials that favour it least, of those that the two crystals allow. A relaxation has settled once its forces are under 0.12 eV/Å and the next step promises under 0.03 eV, or once they are under 0.35 eV/Å and two steps have gained under 0.03 eV.", "check_against_measurements": {"summary": "This method failed its comparison with measurements on such contacts. Against published hole barriers of 38 contacts on bare or terminated diamond, it was 0.62 eV off (root mean square), and 0.31 eV too high on average. The difference between two contacts or terminations was 0.66 eV off, which ties with the 0.67 eV of predicting none. Compounds and interface energies are unchecked. That comparison came before terminated faces were made to keep their order, and a rerun of most of those cases was no better. The calculated gap is 5.30 eV, against a measured 5.47 (as quoted by Baumann and Nemanich, Journal of Applied Physics 83, 2072, 1998). So these values are this method's, and aren't known to be a real contact's.", "properties": {}}, "notes": ["with one cell, the barrier is that of the arrangement found, and another search could give a different one", "every interface is clean and at 0 K; the search lets the outer 3 to 4 Å of each crystal mix, which for a reactive metal can take up most or all of the contact, as that may be only 11 Å thick", "the search is short and can miss the lowest arrangement, and the barriers have no image lowering or band bending", "the k-mesh is shifted to leave out the zone's centre, so states at a band's very edge aren't sampled; a negative barrier means that the Fermi level lies in the band, and its size is rough", "VASP supplied the band edges' small steps from the k-mesh to the true extrema, and the spin–orbit shift"], "electron_barrier_eV": 4.04, "hole_barrier_eV": 1.26, "hse06_band_gap_eV": 5.3, "interface_energy_J_per_m2": 3.51, "interface_energy_with_no_reservoir_J_per_m2": 3.51, "values_are": "means over the cells", "cells_without_a_result": 0, "barrier_standard_error_eV": 0.14, "barrier_standard_error_is": "from the 0.14 eV by which such a contact's cells usually scatter", "chemical_potentials_against_the_elements_eV": {"C": 0.0, "Ni": -0.29, "Sb": -0.15}, "cells": [{"contact_face": "(100)", "contact_strains_percent": [3.7, -2.4], "area_angstrom2": 49.4, "formula": "C162Ni12Sb24", "electron_barrier_eV": 4.04, "hole_barrier_eV": 1.26, "interface_energy_J_per_m2": 3.51, "k_mesh": [4, 4, 1], "largest_force_eV_per_angstrom": 0.184, "relaxation_settled": true, "thickest_mixed_layer_angstrom": 0.0, "contact_atoms": 36, "contact_atoms_over_3.6_angstrom_from_the_semiconductors": 26, "structure_from_the_learned_potential": {"lattice_angstrom": [[7.553, 0.0, 0.0], [-3.777, 6.541, 0.0], [0.886, 1.96, 34.46]], "species": ["Ni", "Ni", "Sb", "Sb", "Sb", "Sb", "Ni", "C", "C", "C", "C", "C", "C", "C", "C", "C", "C", "C", "C", "C", "C", "C", "C", "C", "C", "C", "C", "C", "C", "C", "C", "C", "C", "C", "C", "C", "C", "C", "C", "C", "C", "C", "C", "C", "C", "C", "C", "C", "C", "C", "C", "C", "C", "C", "C", "C", "C", "C", "C", "C", "C", "C", "C", "C", "C", "C", "C", "C", "C", "C", "C", "C", "C", "C", "C", "C", "C", "C", "C", "C", "C", "C", "C", "C", "C", "C", "C", "C", "C", "C", "C", "C", "C", "C", "C", "C", "C", "C", "C", "C", "C", "C", "C", "C", "C", "C", "C", "C", "C", "C", "C", "C", "C", "C", "C", "C", "C", "C", "C", "C", "C", "C", "C", "C", "C", "C", "C", "C", "C", "C", "C", "C", "C", "C", "C", "C", "C", "C", "C", "C", "C", "C", "C", "C", "C", "C", "C", "C", "C", "C", "C", "C", "C", "C", "C", "C", "C", "C", "C", "C", "C", "C", "C", "C", "C", "C", "C", "C", "C", "Ni", "Sb", "Sb", "Sb", "Sb", "Ni", "Ni", "Sb", "Sb", "Sb", "Sb", "Ni", "Ni", "Sb", "Sb", "Sb", "Sb", "Ni", "Ni", "Sb", "Sb", "Sb", "Sb", "Ni", "Ni", "Sb", "Sb", "Sb", "Sb"], "cartesian_positions_angstrom": [[6.198, 1.381, -12.065], [4.294, 4.678, -12.066], [-1.277, 5.618, -10.8], [0.45, 2.63, -10.801], [4.499, 2.599, -10.697], [2.596, 5.86, -10.319], [2.46, 1.424, -9.929], [5.032, 2.907, -8.521], [-1.256, 5.088, -8.516], [-0.003, 2.898, -8.517], [1.296, 5.111, -8.447], [3.739, 5.114, -8.429], [6.306, 0.684, -8.435], [3.744, 0.741, -8.43], [2.51, 2.876, -8.432], [1.284, 0.738, -8.42], [-1.257, 3.632, -8.086], [-0.001, 5.82, -8.042], [1.256, 3.63, -8.044], [5.031, 1.448, -8.031], [3.767, 3.629, -8.031], [-2.517, 5.817, -8.025], [0.01, 1.448, -8.018], [2.516, 1.455, -7.891], [2.516, 5.817, -7.862], [-1.261, 3.635, -6.454], [0.004, 5.814, -6.426], [5.038, 1.458, -6.421], [1.254, 3.636, -6.42], [3.78, 3.636, -6.426], [-2.515, 5.812, -6.418], [-0.004, 1.456, -6.417], [2.511, 5.816, -6.372], [2.518, 1.453, -6.363], [-1.256, 2.188, -5.929], [5.039, 4.358, -5.925], [-0.008, 4.364, -5.934], [2.52, 4.36, -5.902], [-0.002, 0.0, -5.904], [5.031, 0.002, -5.898], [1.252, 2.18, -5.905], [3.779, 2.186, -5.9], [-1.253, 6.535, -5.904], [-1.258, 2.186, -4.375], [-2.513, 4.359, -4.37], [-0.007, 4.363, -4.376], [2.517, 4.359, -4.362], [0.004, 0.004, -4.366], [5.03, 0.002, -4.362], [3.781, 2.187, -4.361], [1.253, 2.183, -4.367], [-1.258, 6.535, -4.365], [5.036, 2.907, -3.854], [3.781, 5.088, -3.856], [6.293, 0.73, -3.856], [0.003, 2.911, -3.858], [-1.262, 5.09, -3.856], [1.261, 0.727, -3.858], [2.514, 2.909, -3.853], [1.254, 5.085, -3.855], [3.776, 0.729, -3.857], [5.036, 2.907, -2.313], [3.777, 5.088, -2.313], [6.294, 0.727, -2.313], [0.0, 2.907, -2.313], [-1.259, 5.088, -2.313], [1.259, 0.727, -2.313], [2.518, 2.907, -2.313], [1.259, 5.088, -2.313], [3.777, 0.727, -2.313], [-1.259, 3.634, -1.799], [-2.518, 5.814, -1.799], [0.0, 1.454, -1.799], [1.259, 3.634, -1.799], [0.0, 5.814, -1.799], [2.518, 1.454, -1.799], [3.777, 3.634, -1.799], [2.518, 5.814, -1.799], [5.036, 1.454, -1.799], [-1.259, 3.634, -0.257], [-2.518, 5.814, -0.257], [0.0, 1.454, -0.257], [1.259, 3.634, -0.257], [0.0, 5.814, -0.257], [2.518, 1.454, -0.257], [3.777, 3.634, -0.257], [2.518, 5.814, -0.257], [5.036, 1.454, -0.257], [0.0, 4.361, 0.257], [-1.259, 6.541, 0.257], [1.259, 2.18, 0.257], [2.518, 4.361, 0.257], [1.259, 6.541, 0.257], [3.777, 2.18, 0.257], [5.036, 4.361, 0.257], [0.0, 0.0, 0.257], [-1.259, 2.18, 0.257], [0.0, 4.361, 1.799], [-1.259, 6.541, 1.799], [1.259, 2.18, 1.799], [2.518, 4.361, 1.799], [1.259, 6.541, 1.799], [3.777, 2.18, 1.799], [5.036, 4.361, 1.799], [0.0, 0.0, 1.799], [-1.259, 2.18, 1.799], [1.259, 5.088, 2.313], [3.777, 0.727, 2.313], [2.518, 2.907, 2.313], [3.777, 5.088, 2.313], [6.294, 0.727, 2.313], [5.036, 2.907, 2.313], [-1.259, 5.088, 2.313], [1.259, 0.727, 2.313], [0.0, 2.907, 2.313], [1.257, 5.088, 3.856], [3.779, 0.726, 3.855], [2.52, 2.906, 3.858], [3.778, 5.092, 3.855], [6.294, 0.723, 3.853], [5.036, 2.903, 3.856], [-1.253, 5.089, 3.856], [1.262, 0.726, 3.859], [0.002, 2.91, 3.86], [-0.008, 1.45, 4.364], [1.262, 3.642, 4.369], [-0.002, 5.813, 4.366], [2.52, 5.808, 4.36], [2.528, 1.449, 4.37], [5.037, 1.456, 4.368], [-2.512, 5.808, 4.38], [-1.263, 3.637, 4.378], [3.782, 3.638, 4.376], [1.258, 3.638, 5.906], [-0.01, 1.452, 5.902], [2.526, 1.456, 5.905], [-0.003, 5.814, 5.902], [2.52, 5.815, 5.896], [5.036, 1.456, 5.904], [-2.52, 5.808, 5.939], [-1.26, 3.64, 5.936], [3.782, 3.638, 5.935], [1.259, 6.54, 6.363], [1.258, 2.177, 6.369], [-3.78, 6.538, 6.426], [-1.26, 6.542, 6.424], [-0.001, 4.366, 6.43], [-1.267, 2.185, 6.423], [3.782, 2.186, 6.426], [2.522, 4.364, 6.427], [5.036, 4.358, 6.464], [1.256, 2.178, 7.858], [5.036, 0.002, 7.894], [7.548, 0.002, 8.027], [6.292, 2.171, 8.027], [0.006, 4.361, 8.035], [2.521, 0.007, 8.032], [3.778, 2.171, 8.045], [2.504, 4.36, 8.047], [-2.523, 4.362, 8.101], [6.268, 0.708, 8.43], [3.809, 0.708, 8.438], [1.258, 5.126, 8.438], [0.036, 2.875, 8.433], [1.249, 0.773, 8.431], [2.475, 2.878, 8.449], [-1.253, 5.092, 8.54], [5.036, 2.898, 8.54], [3.762, 5.091, 8.534], [5.092, 0.034, 9.945], [1.179, 2.134, 10.323], [-0.722, 5.397, 10.716], [5.055, 2.379, 10.824], [3.332, 5.364, 10.822], [-0.51, 3.318, 12.081], [1.36, 0.073, 12.083], [1.548, 4.45, 13.174], [3.371, 1.288, 13.175], [-2.241, 4.517, 13.614], [-0.374, 1.235, 13.531], [5.16, 0.068, 14.597], [3.28, 3.342, 14.673], [-0.606, 5.46, 15.761], [1.24, 2.165, 15.729], [5.032, 2.161, 16.129], [3.132, 5.451, 16.128], [-0.496, 3.339, 17.235], [1.388, 0.076, 17.235], [1.536, 4.503, 18.347], [3.412, 1.253, 18.348], [-2.278, 4.495, 18.71], [-0.346, 1.249, 18.743], [5.169, 0.072, 19.802], [3.29, 3.348, 19.882], [-0.642, 5.439, 20.857], [1.268, 2.18, 20.945], [5.076, 2.125, 21.299], [3.123, 5.506, 21.297]]}, "structure_relaxed_in_r2scan": {"lattice_angstrom": [[7.553, 0.0, 0.0], [-3.777, 6.541, 0.0], [0.837, 2.022, 34.505]], "species": ["Ni", "Ni", "Sb", "Sb", "Sb", "Sb", "Ni", "C", "C", "C", "C", "C", "C", "C", "C", "C", "C", "C", "C", "C", "C", "C", "C", "C", "C", "C", "C", "C", "C", "C", "C", "C", "C", "C", "C", "C", "C", "C", "C", "C", "C", "C", "C", "C", "C", "C", "C", "C", "C", "C", "C", "C", "C", "C", "C", "C", "C", "C", "C", "C", "C", "C", "C", "C", "C", "C", "C", "C", "C", "C", "C", "C", "C", "C", "C", "C", "C", "C", "C", "C", "C", "C", "C", "C", "C", "C", "C", "C", "C", "C", "C", "C", "C", "C", "C", "C", "C", "C", "C", "C", "C", "C", "C", "C", "C", "C", "C", "C", "C", "C", "C", "C", "C", "C", "C", "C", "C", "C", "C", "C", "C", "C", "C", "C", "C", "C", "C", "C", "C", "C", "C", "C", "C", "C", "C", "C", "C", "C", "C", "C", "C", "C", "C", "C", "C", "C", "C", "C", "C", "C", "C", "C", "C", "C", "C", "C", "C", "C", "C", "C", "C", "C", "C", "C", "C", "C", "C", "C", "C", "Ni", "Sb", "Sb", "Sb", "Sb", "Ni", "Ni", "Sb", "Sb", "Sb", "Sb", "Ni", "Ni", "Sb", "Sb", "Sb", "Sb", "Ni", "Ni", "Sb", "Sb", "Sb", "Sb", "Ni", "Ni", "Sb", "Sb", "Sb", "Sb"], "cartesian_positions_angstrom": [[6.209, 1.366, -12.11], [4.305, 4.667, -12.119], [-1.267, 5.556, -10.807], [0.41, 2.671, -10.808], [4.524, 2.609, -10.71], [2.633, 5.879, -10.294], [2.48, 1.425, -9.948], [5.024, 2.902, -8.516], [-1.262, 5.091, -8.517], [0.002, 2.903, -8.517], [1.298, 5.114, -8.445], [3.738, 5.116, -8.437], [6.299, 0.68, -8.442], [3.739, 0.744, -8.426], [2.518, 2.869, -8.431], [1.288, 0.743, -8.431], [-1.261, 3.633, -8.08], [-0.002, 5.821, -8.046], [1.265, 3.634, -8.052], [5.028, 1.445, -8.033], [3.766, 3.634, -8.025], [-2.52, 5.823, -8.03], [0.005, 1.448, -8.033], [2.514, 1.453, -7.877], [2.516, 5.815, -7.853], [-1.26, 3.635, -6.461], [-0.002, 5.815, -6.433], [5.03, 1.452, -6.434], [1.26, 3.634, -6.436], [3.775, 3.634, -6.429], [-2.516, 5.817, -6.433], [0.001, 1.457, -6.436], [2.515, 5.813, -6.363], [2.516, 1.455, -6.358], [-1.261, 2.184, -5.938], [5.038, 4.361, -5.938], [-0.004, 4.358, -5.939], [2.517, 4.354, -5.905], [0.004, 0.006, -5.904], [5.028, 0.003, -5.904], [1.252, 2.184, -5.904], [3.78, 2.184, -5.906], [-1.26, 6.537, -5.904], [-1.259, 2.184, -4.377], [-2.516, 4.361, -4.378], [-0.003, 4.36, -4.376], [2.517, 4.356, -4.365], [0.004, 0.004, -4.364], [5.028, 0.003, -4.364], [3.781, 2.184, -4.362], [1.251, 2.183, -4.36], [-1.259, 6.535, -4.36], [5.037, 2.91, -3.857], [3.778, 5.087, -3.857], [6.292, 0.73, -3.858], [-0.004, 2.91, -3.857], [-1.26, 5.085, -3.857], [1.259, 0.726, -3.851], [2.516, 2.907, -3.852], [1.256, 5.087, -3.858], [3.776, 0.727, -3.85], [5.036, 2.907, -2.313], [3.777, 5.088, -2.313], [6.294, 0.727, -2.313], [0.0, 2.907, -2.313], [-1.259, 5.088, -2.313], [1.259, 0.727, -2.313], [2.518, 2.907, -2.313], [1.259, 5.088, -2.313], [3.777, 0.727, -2.313], [-1.259, 3.634, -1.799], [-2.518, 5.814, -1.799], [0.0, 1.454, -1.799], [1.259, 3.634, -1.799], [0.0, 5.814, -1.799], [2.518, 1.454, -1.799], [3.777, 3.634, -1.799], [2.518, 5.814, -1.799], [5.036, 1.454, -1.799], [-1.259, 3.634, -0.257], [-2.518, 5.814, -0.257], [0.0, 1.454, -0.257], [1.259, 3.634, -0.257], [0.0, 5.814, -0.257], [2.518, 1.454, -0.257], [3.777, 3.634, -0.257], [2.518, 5.814, -0.257], [5.036, 1.454, -0.257], [0.0, 4.361, 0.257], [-1.259, 6.541, 0.257], [1.259, 2.18, 0.257], [2.518, 4.361, 0.257], [1.259, 6.541, 0.257], [3.777, 2.18, 0.257], [5.036, 4.361, 0.257], [0.0, 0.0, 0.257], [-1.259, 2.18, 0.257], [0.0, 4.361, 1.799], [-1.259, 6.541, 1.799], [1.259, 2.18, 1.799], [2.518, 4.361, 1.799], [1.259, 6.541, 1.799], [3.777, 2.18, 1.799], [5.036, 4.361, 1.799], [0.0, 0.0, 1.799], [-1.259, 2.18, 1.799], [1.259, 5.088, 2.313], [3.777, 0.727, 2.313], [2.518, 2.907, 2.313], [3.777, 5.088, 2.313], [6.294, 0.727, 2.313], [5.036, 2.907, 2.313], [-1.259, 5.088, 2.313], [1.259, 0.727, 2.313], [0.0, 2.907, 2.313], [1.259, 5.089, 3.851], [3.779, 0.728, 3.851], [2.521, 2.908, 3.858], [3.779, 5.087, 3.858], [6.295, 0.726, 3.852], [5.035, 2.911, 3.856], [-1.262, 5.084, 3.856], [1.256, 0.725, 3.856], [-0.001, 2.909, 3.856], [-0.006, 1.453, 4.364], [1.26, 3.64, 4.362], [-0.007, 5.812, 4.361], [2.522, 5.811, 4.363], [2.522, 1.449, 4.359], [5.037, 1.461, 4.36], [-2.517, 5.813, 4.377], [-1.262, 3.634, 4.377], [3.779, 3.636, 4.376], [1.26, 3.639, 5.902], [-0.005, 1.452, 5.903], [2.524, 1.451, 5.899], [-0.008, 5.814, 5.905], [2.524, 5.81, 5.907], [5.035, 1.46, 5.906], [-2.521, 5.811, 5.937], [-1.258, 3.636, 5.936], [3.779, 3.636, 5.939], [1.26, 6.54, 6.354], [1.262, 2.182, 6.366], [-3.78, 6.542, 6.434], [-1.261, 6.544, 6.433], [0.004, 4.362, 6.43], [-1.261, 2.18, 6.434], [3.775, 2.18, 6.434], [2.517, 4.36, 6.434], [5.036, 4.359, 6.458], [1.257, 2.181, 7.856], [5.034, 0.002, 7.872], [7.544, 0.006, 8.03], [6.292, 2.172, 8.031], [0.008, 4.362, 8.026], [2.522, 0.009, 8.032], [3.775, 2.174, 8.048], [2.508, 4.364, 8.048], [-2.52, 4.364, 8.078], [6.261, 0.71, 8.426], [3.81, 0.709, 8.425], [1.257, 5.129, 8.426], [0.034, 2.88, 8.436], [1.25, 0.772, 8.434], [2.475, 2.885, 8.44], [-1.25, 5.094, 8.515], [5.036, 2.906, 8.516], [3.77, 5.094, 8.514], [5.072, 0.029, 9.945], [1.142, 2.114, 10.29], [-0.746, 5.382, 10.708], [5.043, 2.438, 10.804], [3.364, 5.325, 10.806], [-0.525, 3.321, 12.115], [1.346, 0.082, 12.108], [1.514, 4.486, 13.164], [3.361, 1.302, 13.16], [-2.288, 4.516, 13.632], [-0.415, 1.229, 13.518], [5.12, 0.076, 14.613], [3.226, 3.342, 14.704], [-0.651, 5.471, 15.797], [1.167, 2.167, 15.734], [5.011, 2.174, 16.136], [3.117, 5.473, 16.138], [-0.519, 3.352, 17.247], [1.361, 0.115, 17.255], [1.501, 4.535, 18.364], [3.384, 1.292, 18.366], [-2.284, 4.537, 18.706], [-0.326, 1.3, 18.768], [5.169, 0.125, 19.798], [3.274, 3.391, 19.889], [-0.648, 5.493, 20.869], [1.255, 2.24, 20.984], [5.032, 2.165, 21.342], [3.104, 5.523, 21.337]]}}], "run_times": ["structure search with the learned potential PET-MAD (198 atoms): 1,069 s on 16 vCPUs (AMD EPYC).", "r²SCAN relaxation in our DFT code (198 atoms): 227 s on 16 vCPUs (AMD EPYC).", "r²SCAN single point in our DFT code (198 atoms): 950 s on 16 vCPUs (Intel Xeon)."]}